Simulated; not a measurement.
{"formula": "Ga2AsP", "space_group": "I-42d", "property": "point defect", "of": {"defect": "As vacancy"}, "method": {"name": "r²SCAN supercell at one k-point, searched from several starting structures in PBEsol, corrected for its size, and set against HSE06's band edges", "program": "VASP 6.6.1, with our DFT code for the band edges and the permittivity, and pydefect 0.10.1 for the correction", "known_error": "Seven anion vacancies' levels were 0.6 eV from measured ones on average; formation energies were 0.5 eV off for Schottky and Frenkel pairs, nearly all in halides, and a like calculation of neutral oxygen vacancies was 0.8 eV off."}, "notes": ["Charges from +3 to −3 were calculated, in a supercell of 48 atoms whose images lie 10.4 Å apart. There, at one mean-value k-point, away from Γ, VASP relaxed 19 defect structures with PBEsol, and then, with r²SCAN, the best at each charge that the defect held. A relaxation stops, often at its first step in the second functional, once it is predicted to gain under 4 meV more in the first or 8 meV in the second, and that gain is counted. One that runs out of steps may have up to 50 meV left. The size correction (after Kumagai and Oba) uses a static permittivity of 12.3 to 12.4 by axis.", "The remaining notes are on the crystal's structure and ground state.", "The gap in r²SCAN is typically 20 to 30% too narrow, by our tests."], "caution": "Some of these results are doubtful; see the notes after them.", "values": {"host_band_gap_eV": 2.05, "stable_charges": [3, 1, -1, -2, -3], "further_charges_may_be_stable": true, "transition_levels": [{"charges": "+3/+1", "above_valence_band_eV": 0.02, "below_conduction_band_eV": 2.03}, {"charges": "+1/-1", "above_valence_band_eV": 0.94, "below_conduction_band_eV": 1.11}, {"charges": "-1/-2", "above_valence_band_eV": 1.67, "below_conduction_band_eV": 0.39}, {"charges": "-2/-3", "above_valence_band_eV": 1.85, "below_conduction_band_eV": 0.2}], "formation_energy_with_fermi_level_at_valence_band_top_eV": {"+3": 1.87, "+2": 1.96, "+1": 1.91, "0": 2.92, "-1": 3.79, "-2": 5.46, "-3": 7.3}, "formation_energy_with_fermi_level_in_mid_gap_eV": 2.76, "growth_for_these_energies": {"favours_the_defect": "most", "chemical_potentials_from_elements_at_0_K_eV": {"As": -0.91}, "in_equilibrium_with": ["elemental Ga", "solid GaAs from the Materials Project"]}, "opposite_growth": {"chemical_potentials_from_elements_at_0_K_eV": {"As": 0.0}, "in_equilibrium_with": ["elemental As"], "adds_to_formation_energy_eV": 0.91}, "unpaired_electrons": {"+3": 0, "+1": 0, "-1": 0, "-2": 1, "-3": 0}, "capture_of_a_carrier": {"charge_before": 1, "captures": "electron", "zero_phonon_line_eV": 1.04, "relaxation_energy_eV": 0.38, "mean_phonon_energy_meV": 16, "huang_rhys_factor": 23.8, "classical_barrier_to_nonradiative_capture_eV": 0.29, "emission_peak_if_radiative_eV": 0.66, "emission_width_at_300_K_eV": 0.33}}, "structure": {"cell": {"a": 5.558, "c": 11.104}, "sites": [["Ga", "8d", 0.2621, 0.25, 0.125], ["As", "4a", 0, 0, 0], ["P", "4b", 0, 0, 0.5]], "relaxed_in": "r²SCAN", "starting_structure": "a calculated one from the Alexandria database"}, "ground_state": {"method": "r²SCAN", "program": "our DFT code", "energy_above_hull_meV_per_atom": 3, "magnetic_order": "none"}, "notes_on_the_results": {"notes": ["Aligned by the mean electrostatic potential, HSE06's valence-band top lies 0.20 eV below r²SCAN's, and its conduction-band bottom 0.22 eV above r²SCAN's, whose gap is 1.63 eV with the supercell's settings. Unless it is said below, a deep level stays put while those edges move, so its depth changes by that edge's shift.", "The level (+3/+1) takes more than one electron at once, but there the charge +2 lies 0.06 eV higher, so near that a negative U isn't shown. The level (+1/−1) takes more than one electron at once, but there the charge 0 lies 0.07 eV higher, so near that a negative U isn't shown.", "At a charge of +3, its 4 nearest Ga (at first 2.45 Å away) move about 0.5 Å outwards. At a charge of +1, its 4 nearest Ga (at first 2.45 Å away) move by up to 0.4 Å outwards and 0.5 Å inwards. At a charge of −1, its 4 nearest Ga (at first 2.45 Å away) move about 0.4 Å inwards. At a charge of −2, with one unpaired electron, its 4 nearest Ga (at first 2.45 Å away) move by 0.4 to 0.6 Å inwards. At a charge of −3, its 4 nearest Ga (at first 2.45 Å away) move about 0.55 Å inwards.", "These energies put the crystal 3 meV per atom above its competing phases of other formulas, which is within the functional's error, so it is taken as level with them, which narrows the chemical potentials' range or fixes them.", "At a charge of +1 the defect can capture an electron from the conduction-band bottom, which frees 1.04 eV. The atoms then move, by 8.6 amu^½ Å in mass-weighted distance, and give 0.38 eV to phonons, so the emission peaks at 0.66 eV. Of that relaxation, 0.03 eV is the correction for the cell's size, mostly for the ions' polarisation beyond it. The motion and its forces are only those within the cell. By the forces that set off that motion, the phonons' mean energy is 16 meV, and so the Huang–Rhys factor is 24. That makes the band 0.18 eV wide at half its height in the cold, and 0.33 eV at 300 K. The two states' parabolas cross 0.29 eV up, which is the classical barrier to capture without light. Any error in HSE06's gap passes into these energies. This capture is at the level (+1/0), 1.01 eV above the valence-band top and 1.04 eV below the conduction-band bottom. That isn't among the levels above, since the state at a charge of 0 misses being stable by 0.07 eV where it comes nearest. In that state, with one unpaired electron and 46% of the atoms' spin on two Ga, its 4 nearest Ga (at first 2.45 Å away) move about 0.25 Å inwards. Stiff modes rule the phonons' mean energy, so the Huang–Rhys factor is a lower bound. In our tests in GaN, this method's emission peaks were 0.15 to 0.9 eV too low.", "That near the valence-band top, and at so high a charge, (+3/+1) may not lie in the gap at all, given the error of the correction for the cell's size. That near the conduction-band bottom, and at so high a charge, (−2/−3) may not lie in the gap at all, given the error of the correction for the cell's size. Not every starting structure settled in the search for a distortion that traps a hole at a charge of −1, so a lower state at a charge of 0 may have been missed.", "The size correction reaches 1.8 eV, so the energy at a charge of −3 is less sure. The level (+3/+1) lies inside r²SCAN's own valence band, and would leave the gap if it moved with that edge to HSE06's. The level (−2/−3) lies inside r²SCAN's own conduction band, and would leave the gap if it moved with that edge to HSE06's. The charge −2 is stable by only 0.09 eV, which is within this method's error, so it may not be stable at all.", "The remaining notes are on the crystal's structure and ground state.", "An estimate puts this formula's other structure higher. It rests on a stored DFT result in our DFT code's r²SCAN+rVV10, shifted by a fit to the scale of our DFT code's r²SCAN. Only the shift depends on a structure that a learned potential relaxed."]}, "run_times": {"this_property": ["Our DFT code, r²SCAN single point (8 atoms, 75 k-points): 8 s on 4 vCPUs (Intel Xeon).", "Our DFT code, HSE06 single point with band energies (8 atoms, 75 k-points, bands at 3 k-points): 26 s on 16 vCPUs (AMD EPYC).", "Our DFT code, r²SCAN single point with band energies (8 atoms, 147 k-points, bands at 4 k-points): 10 s on 4 vCPUs (Intel Xeon).", "Our DFT code, r²SCAN DFPT Γ-point phonons, permittivity and Born charges with their ground state (8 atoms, 5×5×5 k-mesh, 8×8×8 k-mesh for the density and further k-points of its own for the field's response): 42 s on 16 vCPUs (AMD EPYC).", "pydefect, finite-size charge corrections, 23 runs: 1 to 2 s each on 4 vCPUs (AMD EPYC), summing to 45 s.", "Its runs, timed or not, include those on the perfect crystal, and any on an element, but not those behind its hull of competing phases."]}}